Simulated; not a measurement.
{"formula": "Co2V2O7", "space_group": "P2_1/c", "property": "pair of antisites", "of": {"defect": "Co and V on each other's sites", "charge": 0}, "method": {"name": "r²SCAN+U (U = 2.3 eV on Co and 1 eV on V) supercell, relaxed in a fixed cell", "program": "dft", "known_error": "It wasn't checked against measurement; in our tests larger cells changed it by up to 0.52 eV, and may change it by more where the two atoms aren't neighbours or leave their sites."}, "notes": ["Two nearby atoms of unlike elements, from among Co and V, were exchanged in an antiferromagnetic supercell of 88 atoms that repeats every 10.5 Å, and all atoms were relaxed in the fixed cell.", "Only the neutral defect was calculated, though in a crystal with a gap a charged one may cost less.", "An element's sites are numbered in the order in which the structure lists them.", "The remaining notes are on the crystal's structure and ground state.", "In our tests on oxides, the gap in r²SCAN with a U missed measured ones by 0.5 eV on average, and was about as often too wide as too narrow.", "r²SCAN+U can choose the wrong magnetic order, or give one to a crystal that really has none."], "caution": "Some of these results are doubtful; see the notes after them.", "structure": {"cell": {"a": 6.61, "b": 8.365, "c": 9.477, "beta": 100.61}, "sites": [["Co", "4e", 0.1462, 0.1215, 0.4636], ["Co", "4e", 0.3058, 0.1118, 0.1798], ["V", "4e", 0.194, 0.0195, 0.8136], ["V", "4e", 0.3612, 0.7418, 0.031], ["O", "4e", 0.0281, 0.0798, 0.2471], ["O", "4e", 0.1484, 0.6224, 0.9943], ["O", "4e", 0.1727, 0.1305, 0.9596], ["O", "4e", 0.2521, 0.1418, 0.6834], ["O", "4e", 0.3235, 0.6258, 0.6515], ["O", "4e", 0.3922, 0.6305, 0.3769], ["O", "4e", 0.4291, 0.1287, 0.3972]], "relaxed_in": "r²SCAN+U (U = 2.3 eV on Co and 1 eV on V)", "starting_structure": "a measured one from the Crystallography Open Database"}, "values": {"energy_to_exchange_two_nearby_atoms_eV": 1.98}, "ground_state": {"method": "r²SCAN+U", "program": "dft", "energy_above_hull_meV_per_atom": 0, "magnetic_order": "antiferromagnetic"}, "notes_on_the_results": {"notes": ["The cheapest pair is Co2–V2 (3.45 Å), whose exchange takes 1.98 eV.", "The mean distance to the atoms that were nearest to each site goes from 2.09 to 1.98 Å with V on Co2's site (6 O, which end at 1.63 to 2.19 Å) and from 1.69 to 1.83 Å with Co on V2's site (3 O, which end at 1.75 to 1.99 Å). Those atoms are each site's nearest before the swap, and needn't be so afterwards.", "The exchanged atoms' moments: V +0.7 μB, against +0.0 on its own site; Co +2.7 μB, against +2.6 on its own site. Each is counted in a sphere whose size follows the atom's shortest bond, so part of a change can come from that. It has a net moment of 2.00 μB. The crystal's gap in r²SCAN+U is 2.57 eV, and the swap leaves 1.0 electrons in it, about 0.4 eV above the valence band, and 2.0 empty states in it, about 2.2 eV above the valence band. Further empty levels lie down to about 0.2 eV under the conduction band, and further filled levels lie up to about 0.3 eV above the valence band.", "With a U, electrons can settle in several states. Those beside the swap weren't fully searched, and no start moved an electron between atoms, so a lower state may have been missed.", "A learned potential (PET-OMat) gave DFT its first guesses, and found no other low minimum by pushing the atoms around this pair, leaving aside any in which it goes back. Also relaxed: Co1–V1 (3.38 Å), 0.05 eV higher; Co1–V1 (3.36 Å), 0.09 eV higher; Co2–V1 (3.47 Å), 0.15 eV higher; Co1–V1 (3.34 Å), 0.18 eV higher; Co2–V1 (3.49 Å), 0.37 eV higher; Co1–V2 (3.40 Å), 0.54 eV higher; Co1–V2 (3.51 Å), 0.66 eV higher; Co1–V2 (3.37 Å), 0.68 eV higher; Co2–V2 (3.36 Å), 0.68 eV higher."]}, "run_times": {"this_property": ["The learned potential PET-OMat, relaxations of a supercell with an antisite pair (88 atoms, 10 defect positions): 4.0 min on 16 vCPUs (AMD EPYC).", "r²SCAN+U relaxation in a fixed cell, 20 runs (88 atoms, 9 k-points, spin-polarised): from 3.4 min (4 steps) to 11 min (8 steps) on 16 vCPUs (Intel Xeon), summing to 1.7 h.", "r²SCAN+U single point, 28 runs (spin-polarised): from 37 s (44 atoms, 18 k-points) to 9.6 min (88 atoms, 9 k-points) on 16 vCPUs (Intel Xeon), summing to 98 min.", "Together these used 55 vCPU-hours.", "Its runs, timed or not, include those on the perfect crystal."]}}